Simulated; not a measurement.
{"formula": "YScZnAl", "space_group": "F-43m", "property": "relaxed structure and formation energy", "method": {"name": "r²SCAN", "program": "dft", "known_error": "On alloys and other crystals with few anions or none in our tests, it missed measured formation enthalpies by 0.05 eV per atom and volumes by 1.5% on average. Its competing phases and elements may have used any of our builds. Put on one zero, their energies agreed within 0.13 meV per atom in nine of ten, but about one magnetic run in fifty ended in another state."}, "notes": ["A learned potential took the relaxation's first steps, and DFT finished it. No distortion of lower symmetry was looked for, except any that an order of spins or orbitals brings, so the crystal may be unstable against one.", "The hull is built from a list of measured and predicted phases of these elements, in the same method. Most of those were relaxed by a learned potential and then loosely by DFT, which in a few left the potential's cell as it was.", "In our tests the cohesive energies of 22 transition metals missed by 0.4 eV per atom on average, and a compound carries its elements' errors in proportion.", "The states at the Fermi level are averaged over about 0.1 eV.", "Our list of phases has no other structure of this formula, so none was compared."], "structure": {"cell": {"a": 6.954}, "sites": [["Y", "4a", 0, 0, 0], ["Sc", "4b", 0.5, 0.5, 0.5], ["Zn", "4c", 0.25, 0.25, 0.25], ["Al", "4d", 0.75, 0.75, 0.75]], "relaxed_in": "r²SCAN", "before_relaxation": {"source": "a calculated one from the Alexandria database", "space_group": "F-43m", "cell": {"a": 6.981}, "sites": [["Y", "4a", 0, 0, 0], ["Sc", "4b", 0.5, 0.5, 0.5], ["Zn", "4c", 0.25, 0.25, 0.25], ["Al", "4d", 0.75, 0.75, 0.75]]}}, "values": {"formation_energy_eV_per_atom": -0.418, "energy_above_hull_meV_per_atom": 24, "cohesive_energy_eV_per_atom": 3.72, "band_gap_eV": 0.0, "states_at_fermi_level_per_eV_per_atom": 0.58, "unenhanced_sommerfeld_coefficient_mJ_per_K2_per_mol_of_atoms": 1.37, "density_g_per_cm3": 4.47, "volume_Å3_per_atom": 21.02, "magnetic_order": "none", "dimensions_of_bonding": 3, "is_polar": false, "nearest_neighbours_Å": {"Sc–Zn": 3.01, "Y–Al": 3.01, "Y–Zn": 3.01}, "neighbours": {"Y": "4 Zn at 3.01 Å, 4 Al at 3.01 Å and 6 Sc at 3.48 Å", "Sc": "4 Zn at 3.01 Å, 4 Al at 3.01 Å and 6 Y at 3.48 Å", "Zn": "4 Sc at 3.01 Å and 4 Y at 3.01 Å", "Al": "4 Y at 3.01 Å and 4 Sc at 3.01 Å"}, "shortest_distances_of_other_pairs_Å": {"Zn–Al": 3.48}, "lowest_mixture_of_other_formulas": [{"formula": "Y2ScAl3", "space_group": "P6_3/mmc", "share_of_atoms": 0.429, "formation_energy_eV_per_atom": -0.486, "structure_is_from": "our own calculations"}, {"formula": "Sc5Zn4Al", "space_group": "P4/mmm", "share_of_atoms": 0.357, "formation_energy_eV_per_atom": -0.424, "structure_is_from": "Alexandria"}, {"formula": "YZn", "space_group": "Pm-3m", "share_of_atoms": 0.214, "formation_energy_eV_per_atom": -0.385, "structure_is_from": "the Materials Project"}], "energy_above_that_mixture_meV_per_atom": 24}, "notes_on_the_results": {"notes": ["The formation energy is relative to hcp Y (ferromagnetic in r²SCAN, unlike the real metal; the moments lower that metal by about 40 meV per Y atom), hcp Sc (ferromagnetic in r²SCAN, unlike the real metal; the moments lower that metal by about 40 meV per Sc atom), hcp Zn and fcc Al.", "No lower state came from starting with parallel or opposed spins."]}, "run_times": {"relaxation_and_ground_state": ["The learned potential PET-MAD, first guess at the structure, which DFT may not use (4 atoms): 10 s on 4 vCPUs (Intel Xeon).", "r²SCAN single point, 9 runs: from 5 s (4 atoms, 432 k-points, light settings) to 26 s (8 atoms, 256 k-points, spin-polarised, light settings) on 4 vCPUs (AMD EPYC), summing to 88 s.", "r²SCAN relaxation, 2 runs (4 atoms, 4 steps): 8 s (432 k-points) and 16 s (14×14×14 k-mesh) on 4 vCPUs (AMD EPYC).", "r²SCAN single point with band energies (4 atoms, 8×8×8 k-mesh, bands at 108 k-points): 10 s on 4 vCPUs (AMD EPYC).", "Together these used 8.8 vCPU-minutes."]}}